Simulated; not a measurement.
{"formula": "SrMgBe2F8", "space_group": "C2/m", "property": "refractive index and optical absorption", "method": {"name": "r²SCAN by independent particles, moved to HSE06's gap, without excitons, local fields, phonons or spin–orbit coupling", "program": "dft", "known_error": "In our tests on 54 crystals with direct gaps over 1.2 eV, it missed the refractive index measured below the gap by 3% on average, while Abbe numbers were about a quarter too high, and absorption near the edge was often only half the measured."}, "notes": ["The onsets rest on HSE06's gap, which is too narrow in such halides, and leave out excitons, which lower a real edge and so take back part of that error. In our tests on five, that gap lay from 1.5 eV under the measured edge of absorption to 0.3 above it.", "The remaining notes are on the crystal's structure and ground state.", "The gap of a halide in r²SCAN is typically 25 to 35% too narrow, by our tests."], "values": {"refractive_index_at_long_wavelengths": 1.37, "electronic_permittivity": 1.88, "refractive_index_at_589_nm": 1.38, "refractive_index_at_589_nm_by_polarisation": {"along b": 1.37, "nearly perpendicular to the bc plane": 1.37, "at 5° from c": 1.38}, "birefringence_at_long_wavelengths": 0.012, "birefringence_at_589_nm": 0.013, "abbe_number": 130, "onset_of_direct_absorption_at_1_per_μm_eV": 9.84, "onset_above_band_gap_eV": 0.63, "onset_of_direct_absorption_at_10_per_μm_eV": 10.5, "direct_absorption_at_589_nm_per_μm": 0, "efficiency_of_an_ideal_solar_cell_0.5_μm_thick_by_direct_absorption_percent": 0.0}, "structure": {"cell": {"a": 7.923, "b": 5.241, "c": 7.208, "beta": 93.43}, "sites": [["Sr", "2a", 0, 0, 0], ["Mg", "2c", 0, 0, 0.5], ["Be", "4i", 0.3706, 0, 0.7197], ["F", "4i", 0.2384, 0, 0.5606], ["F", "4i", 0.3029, 0, 0.9181], ["F", "8j", 0.0191, 0.2538, 0.2925]], "relaxed_in": "r²SCAN", "starting_structure": "a calculated one from the Alexandria database"}, "ground_state": {"method": "r²SCAN", "program": "dft", "energy_above_hull_meV_per_atom": 31, "magnetic_order": "none"}, "notes_on_the_results": {"notes": ["Every transition is moved up by 1.42 eV, which makes the least direct gap 9.20 eV, as in HSE06. That is also its band gap.", "The transition across r²SCAN's least direct gap, at Γ, is weak: its Kane energy 2|p|²/m is 0.49 eV, as a mean over polarisations. The first transition at that point whose mean Kane energy is 1 eV or more lies 0.65 eV higher.", "Direct absorption that is under 1 per μm, but can still matter in a thick piece, begins at the least direct gap of 9.20 eV.", "Some polarisation reaches 1 per μm at 9.27 eV, and at 10.05 eV all of them do, a spread of 0.78 eV. The first polarisation lies along b and the last at 29° from a, 90° apart.", "Up to 16 eV, the mean ε₂, smoothed by 0.1 eV, has a peak of 1.3 at 14.4 eV."]}, "run_times": {"this_property": ["HSE06 single point with band energies (12 atoms, 48 k-points, bands at 4 k-points): 12 s on 16 vCPUs (Intel Xeon).", "r²SCAN single point with independent-particle optics (12 atoms, 120 k-points, 60-point k-mesh for the optics, 86 bands, k·p interpolation between the k-points): 28 s on 4 vCPUs (Intel Xeon).", "r²SCAN single point with independent-particle optics (12 atoms, 120 k-points, 1 k-point for the optics, 33 empty bands): 10 s on 4 vCPUs (Intel Xeon).", "Together these used 5.7 vCPU-minutes."]}}